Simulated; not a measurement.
{"formula": "La3Ni2Rh7", "space_group": "R-3m", "property": "orbital make-up of the electronic states", "method": {"name": "r²SCAN, with Löwdin's projections of the states", "program": "our DFT code", "known_error": "In our tests on 61 crystals, our DFT code and VASP agreed within 0.05 eV on a centre and 1 point on a share nine times in ten, but another choice of orbitals often changes a share by 10 to 60% of itself, and typically moves a centre by 0.1 eV, or by 0.3 for an early metal's d and 0.7 for a metal's p."}, "notes": ["Our DFT code projects the states on free atoms' orbitals, made orthogonal by Löwdin's method, and our own script averages over energy, so counts and shares are approximate.", "A shell's centre is the mean energy of the middle 80% of its filled states, over all its element's atoms, and its marks are the means around their 10% and 90% points. Its count includes its share of the bonds, so a formally empty shell has one too.", "Energies are from the Fermi level, and states are counted down to −12 eV, or −17 for La 5d. A shell may have gaps between its marks, so its centre is a mean and needn't be a level. Weight in a distant band can pull a mark far out, and the centre too.", "Densities of states are of both spins, and are converged to about 5%, except beside narrow peaks and in dips. Those at the Fermi level are averaged over about 0.1 eV, so beside a steep edge they take in its tail.", "The rest of the states lies in shells that aren't named, such as most elements' outer s, or in no orbital, as between the atoms. Most metals' empty p shells aren't projected on, so their neighbours' counts and shares take in part of that weight.", "The d shell of La is wide enough to take in part of the neighbours' states, so its weight in the filled states and at the Fermi level can be too high.", "The f shell of La is empty in the free atom, so its count is mixed in from other states, and its weight in the filled states and at the Fermi level depends much on the projection."], "values": {"filled_shells": {"La 5d": {"electrons_per_atom": 2.2, "centre_eV": -2.54, "lower_mark_eV": -4.5, "upper_mark_eV": -0.7}, "La 4f": {"electrons_per_atom": 0.2, "centre_eV": -1.71, "lower_mark_eV": -3.7, "upper_mark_eV": -0.4}, "Ni 3d": {"electrons_per_atom": 8.8, "centre_eV": -1.66, "lower_mark_eV": -3.5, "upper_mark_eV": -0.5}, "Rh 4d": {"electrons_per_atom": 8.3, "centre_eV": -2.41, "lower_mark_eV": -4.2, "upper_mark_eV": -0.6}}, "states_at_the_fermi_level_per_eV_per_atom": 0.79, "mean_states_per_eV_per_atom_in_ranges_from_the_fermi_level": {"−1.5 to 0 eV": 1.71, "−0.3 to 0 eV": 1.07, "0 to 0.3 eV": 0.6, "0 to 1.5 eV": 0.6}, "shares_at_the_fermi_level_percent": {"Rh 4d": 62, "Ni 3d": 20, "La 5d": 8, "La 4f": 2, "the rest": 8}, "states_at_the_fermi_level_per_eV_per_atom_of_its_element": {"La 5d": 0.26, "La 4f": 0.049, "Ni 3d": 0.96, "Rh 4d": 0.84}}, "structure": {"cell": {"a": 5.313, "c": 25.635}, "sites": [["La", "3a", 0, 0, 0], ["La", "6c", 0, 0, 0.1387], ["Ni", "6c", 0, 0, 0.3331], ["Rh", "3b", 0, 0, 0.5], ["Rh", "18h", 0.1663, 0.8337, 0.2553]], "relaxed_in": "r²SCAN", "starting_structure": "a calculated one from the Open Quantum Materials Database"}, "ground_state": {"method": "r²SCAN", "program": "our DFT code", "energy_above_hull_meV_per_atom": 5, "magnetic_order": "none"}, "notes_on_the_results": {"notes": ["Within 1.5 eV of the Fermi level the density of states, per eV and atom and averaged over about 0.1 eV, is highest (2.62) at −0.90 eV. Within 1.5 eV of the Fermi level it is lowest (0.40) at +1.40 eV."]}, "run_times": {"this_property": ["Our DFT code, r²SCAN single point with density of states (12 atoms, 8×8×8 k-mesh, 15×15×15 k-mesh for the density of states): 47 s on 16 vCPUs (AMD EPYC)."]}}